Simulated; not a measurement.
{"title": "The residual resistivity of Ru2Si (space group Pnma) with vacancies on sites of Si, 6.2 for each 100 of all its sites, which is 19% of its Si sites", "composition, at.%": {"Si": 28.9, "Ru": 71.1}, "the perfect crystal": "Ru2Si (space group Pnma), Pnma (62)", "series": ["The residual resistivity of Ru2Si (space group Pnma) with vacancies on sites of Si", "The residual resistivity of Ru2Si (space group Pnma) with defects, about 6 for each 100 of all the crystal's sites", "The residual resistivity of silicides with vacancies on sites of Si, about 6 for each 100 of all the crystal's sites"], "method": "The Kubo–Greenwood formula, summed by our own script on the levels and velocities of plane-wave PAW DFT in VASP 6.6.1, in r²SCAN, PBEsol and LDA, all on structures that PBEsol relaxed at 400 eV on 2×2×2 k-points. Each method has one self-consistent run on each cell, on 8 other inequivalent k-points, at 400 eV, with a Gaussian smearing of 0.1 eV and the PBE PAW datasets Si and Ru. The runs have no spin, and no moments were tried. A periodic cell conducts perfectly by itself, so each one's conductivity, as a mean over directions, was summed with an added scattering rate η of 0.1 to 0.5 eV (a Lorentzian's half width), and fitted to 1/(ρ + aη) + cη. The result is the cells' mean ρ, and the extrapolation is our own. The atoms are at rest, so it leaves out phonons, as well as grain boundaries, surfaces, spin–orbit coupling and localisation beyond the cell.", "structures found by": "Three supercells of different shapes each had 64 Si and 128 Ru sites. In each, 12 random Si atoms were taken out. Each cell was shaken and relaxed on the learned potential PET-MAD, and PBEsol then relaxed its atoms and its cell. The disorder is frozen in, and wasn't annealed. We didn't calculate whether the crystal would hold so much, or would hold it in this form, so a real film may instead have other defects, clusters or a second phase.", "our tests": "We compared about 680 of our results with about 3 defects for each 100 sites, in PBEsol, with the dilute limit by another method and program, which they needn't match exactly. In hosts with ample carriers, about 530 defects with no spin gave a median of 0.99 times that limit, with four fifths between 0.78 and 1.22 times, and all between 0.3 and 2.5. Another 70 weak scatterers, whose limit is under 5 µΩ·cm, gave 0.8 to 2.3 times, and 34 that were run with spin 0.2 to 1.9. In semimetals and other hosts with few carriers, 46 gave 0.1 to 3.3 times. That leaves out the cases that we call unresolved and ten whose guests lay in another place, and no larger amount was compared. The functionals share these errors, so their spread is no bound on them.", "lab check": "This method narrowly passed its lab check on crystals. r²SCAN (or PBEsol, for three with moments) was off by a factor of 1.32 on average, where our limit for passing is 1.35, against the measured residual resistivities of 21 crystals with 2 to 26% of vacancies or solutes. It gave 0.6 to 1.3 times the measured value, but 3.5 times for one nitride whose perfect crystal is unstable. It put in the right order all ten pairs that differ only in amount, and whose measured values differ by over 20%. None had interstitials or exchanged atoms, and none was of NiAl, TiN, Ru, Mo, Rh or Ir.", "doubts": ["Some of these results are doubtful; see the notes after them."], "results": {"r²SCAN": {"the residual resistivity, in µΩ·cm": 130, "the same from each cell alone, µΩ·cm": [134, 140, 117], "the same from η of 0.2 to 0.6 eV, µΩ·cm": 130, "the same for the perfect crystal, which should give zero, µΩ·cm": 11.7, "states at the Fermi level, per eV and atom": 0.83, "the perfect crystal's states there": 0.72}, "PBEsol": {"the residual resistivity, in µΩ·cm": 124, "the same from each cell alone, µΩ·cm": [127, 132, 113], "the same from η of 0.2 to 0.6 eV, µΩ·cm": 123, "the same for the perfect crystal, which should give zero, µΩ·cm": 13.6, "states at the Fermi level, per eV and atom": 0.89, "the perfect crystal's states there": 0.76}, "LDA": {"the residual resistivity, in µΩ·cm": 123, "the same from each cell alone, µΩ·cm": [125, 131, 112], "the same from η of 0.2 to 0.6 eV, µΩ·cm": 122, "the same for the perfect crystal, which should give zero, µΩ·cm": 13.6, "states at the Fermi level, per eV and atom": 0.89, "the perfect crystal's states there": 0.76}}, "the methods' range, as % of their mean": 6, "the resistivity over the number of defects for each 100 of all the sites, µΩ·cm": {"r²SCAN": 21, "PBEsol": 20, "LDA": 20}, "the relaxed cells, in PBEsol": {"density, g/cm³": 10.0, "the perfect crystal's density, g/cm³": 9.91, "swelling over the perfect crystal with as many sites, % by volume (unsure by 0.5 points or more)": -3.3, "the largest principal strain of any cell against the perfect crystal, at equal volumes, % (unsure by up to 2 points)": 3.7, "rms move of the atoms from their sites, Å": 0.33, "shortest and typical distance from an atom of the first element to the nearest of the second, Å": {"Si–Si": [2.79, 3.16], "Si–Ru": [2.29, 2.38], "Ru–Ru": [2.27, 2.61]}}, "the first cell": {"vectors, Å": [[-10.488, -4.009, -7.057], [-10.48, 3.973, 7.067], [0.024, 12.103, -7.133]], "atoms, Å": [["Si", -11.96, 12.96, -4.28], ["Si", -3.9, -0.9, -2.93], ["Si", -1.82, 11.17, -7.79], ["Si", -3.96, 3.08, -2.84], ["Si", -14.16, 5.01, 0.71], ["Si", -1.43, 3.08, -0.74], ["Si", -11.83, 9.08, -4.26], ["Si", -14.07, 9.06, -6.47], ["Si", -11.97, 11.14, -0.94], ["Si", -6.7, 1.05, -4.3], ["Si", -9.59, 3.04, -2.82], ["Si", -8.76, 1.02, -6.42], ["Si", -6.82, 2.91, -0.6], ["Si", -9.16, 2.98, 4.21], ["Si", -8.74, 0.94, 0.76], ["Si", -6.31, 5.0, -4.32], ["Si", -9.36, 5.03, -6.29], ["Si", -6.76, 7.13, -0.84], ["Si", -16.73, 1.06, -4.17], ["Si", -9.53, 7.06, 4.08], ["Si", -9.21, 5.09, 0.68], ["Si", -17.22, 2.91, -0.68], ["Si", -6.61, 9.03, -4.37], ["Si", -8.97, 11.14, -2.98], ["Si", -8.83, 8.88, -6.52], ["Si", -6.85, 11.16, -0.64], ["Si", -17.05, 4.98, -4.27], ["Si", -8.71, 9.08, 0.48], ["Si", -6.63, 3.07, -7.71], ["Si", -16.99, 8.84, -4.2], ["Si", -9.4, 7.31, -10.05], ["Si", -19.52, 9.18, -6.19], ["Si", -6.43, 6.85, -7.79], ["Si", -11.91, 9.12, -11.35], ["Si", -14.68, -0.92, -2.72], ["Si", -3.78, 0.98, 0.64], ["Si", -11.81, 11.05, -7.88], ["Si", -11.56, 9.05, 2.73], ["Si", -4.04, 7.01, -2.86], ["Si", -11.94, 2.95, -7.8], ["Si", -14.2, 0.95, -6.31], ["Si", -12.0, 2.86, -0.68], ["Si", -11.34, 5.07, -11.3], ["Si", -14.39, 6.96, -9.97], ["Si", -3.68, 9.11, -6.66], ["Si", -12.35, 7.17, -7.64], ["Si", -11.41, 5.03, -3.96], ["Si", -14.19, 7.02, -2.87], ["Si", -14.24, 5.06, -6.4], ["Si", -8.99, -1.06, -2.83], ["Si", -9.04, -3.04, -6.22], ["Si", -6.9, 11.11, -7.64], ["Ru", -15.49, 3.32, 2.07], ["Ru", -10.54, 12.93, -2.33], ["Ru", -13.0, 2.74, 1.51], ["Ru", -13.29, 13.29, -1.9], ["Ru", -14.38, 13.04, -4.45], ["Ru", -11.89, 3.2, 4.02], ["Ru", -11.17, 0.89, 0.57], ["Ru", -4.52, 11.19, -7.74], ["Ru", -5.08, 2.81, -4.92], ["Ru", -10.58, 5.13, 4.99], ["Ru", -12.95, 7.35, 1.15], ["Ru", -2.72, 1.14, -1.58], ["Ru", -13.34, 5.01, 2.85], ["Ru", -12.07, 6.98, 3.8], ["Ru", -11.57, 4.85, 0.76], ["Ru", -4.48, 2.99, -0.51], ["Ru", -16.04, 11.17, -4.87], ["Ru", -10.68, 9.49, -2.24], ["Ru", -13.27, 11.28, -5.96], ["Ru", -13.29, 8.87, -1.05], ["Ru", -14.39, 9.32, -4.09], ["Ru", -12.93, 11.0, -3.14], ["Ru", -11.3, 9.12, -6.58], ["Ru", -14.58, 11.06, -0.97], ["Ru", -10.43, 3.14, -5.09], ["Ru", -5.28, 1.12, -2.4], ["Ru", -7.76, 3.21, -5.61], ["Ru", -7.91, 0.92, -1.53], ["Ru", -9.04, 1.11, -4.09], ["Ru", -7.15, 3.08, -3.0], ["Ru", -16.61, 4.98, 0.35], ["Ru", -9.57, 2.94, -0.41], ["Ru", -10.33, 2.76, 2.15], ["Ru", -15.84, 9.18, -9.07], ["Ru", -7.77, 3.16, 1.59], ["Ru", -7.93, 13.24, -1.36], ["Ru", -8.13, 13.18, -4.08], ["Ru", -6.73, 3.03, 4.24], ["Ru", -6.21, 0.95, 0.9], ["Ru", -9.89, 15.02, -0.75], ["Ru", -10.4, 6.95, -5.04], ["Ru", -5.34, 5.05, -2.1], ["Ru", -7.75, 6.78, -5.8], ["Ru", -7.95, 5.08, -1.37], ["Ru", -8.81, 5.11, -3.86], ["Ru", -7.24, 7.01, -3.15], ["Ru", -5.24, 5.08, -6.47], ["Ru", -9.65, 7.32, -1.1], ["Ru", -10.43, 6.96, 1.74], ["Ru", -15.82, 1.17, -1.9], ["Ru", -7.82, 7.02, 1.33], ["Ru", -18.45, 0.88, -1.34], ["Ru", -8.7, 5.05, 3.07], ["Ru", -17.61, 2.97, -3.06], ["Ru", -6.07, 5.08, 0.48], ["Ru", -9.53, -1.0, -7.47], ["Ru", -10.46, 11.07, -4.84], ["Ru", -5.3, 8.99, -2.31], ["Ru", -7.77, 10.84, -5.38], ["Ru", -7.93, 9.27, -1.8], ["Ru", -9.04, 8.68, -4.11], ["Ru", -6.55, 11.35, -3.02], ["Ru", -6.08, 8.98, -6.8], ["Ru", -9.54, 11.2, -0.52], ["Ru", -10.43, 11.03, 1.9], ["Ru", -15.7, 5.0, -2.27], ["Ru", -18.31, 7.12, -5.49], ["Ru", -18.41, 4.93, -1.6], ["Ru", -19.45, 5.1, -4.1], ["Ru", -17.88, 6.97, -2.88], ["Ru", -16.64, 5.09, -6.69], ["Ru", -9.56, 2.9, -7.69], ["Ru", -10.18, 7.08, -12.24], ["Ru", -15.83, 8.77, -2.05], ["Ru", -17.87, 11.19, -6.68], ["Ru", -7.95, 4.97, -8.17], ["Ru", -8.95, 4.83, -10.71], ["Ru", -7.17, 6.7, -9.97], ["Ru", -16.45, 9.04, -6.47], ["Ru", -9.94, 7.06, -7.74], ["Ru", -5.13, 3.15, 2.07], ["Ru", -10.57, 9.33, -9.35], ["Ru", -13.01, -0.98, -5.55], ["Ru", -13.22, 9.25, -8.67], ["Ru", -14.3, 9.12, -11.17], ["Ru", -12.29, -0.76, -3.12], ["Ru", -11.39, -2.99, -6.61], ["Ru", -15.31, 11.2, -7.47], ["Ru", -5.16, 7.18, -4.95], ["Ru", -10.59, 0.97, -9.02], ["Ru", -2.62, 6.79, -5.9], ["Ru", -2.7, 4.99, -1.5], ["Ru", -3.56, 5.02, -4.22], ["Ru", -1.71, 7.02, -3.14], ["Ru", -11.11, 8.98, 0.28], ["Ru", -4.4, 7.04, -0.48], ["Ru", -15.62, 3.13, -4.95], ["Ru", -10.64, 0.89, -2.01], ["Ru", -13.0, 2.86, -5.61], ["Ru", -13.3, 0.87, -1.15], ["Ru", -13.99, 1.18, -3.76], ["Ru", -12.27, 2.81, -3.11], ["Ru", -11.19, 0.92, -6.24], ["Ru", -14.75, 3.05, -0.56], ["Ru", -5.06, 10.82, -5.05], ["Ru", -10.58, 4.86, -8.95], ["Ru", -2.49, 11.21, -5.53], ["Ru", -13.2, 5.02, -8.65], ["Ru", -3.2, 8.96, -4.3], ["Ru", -11.95, 7.05, -10.03], ["Ru", -11.53, 13.1, 0.36], ["Ru", -14.86, 7.04, -7.58], ["Ru", -15.69, 6.88, -4.78], ["Ru", -10.55, 5.05, -1.75], ["Ru", -13.06, 7.23, -5.28], ["Ru", -13.11, 4.86, -1.5], ["Ru", -13.79, 4.88, -4.05], ["Ru", -11.81, 7.09, -2.68], ["Ru", -11.76, 5.1, -6.41], ["Ru", -14.77, 6.87, -0.56], ["Ru", -10.3, -1.26, -4.86], ["Ru", -5.46, 8.64, -9.66], ["Ru", -7.67, -0.93, -5.43], ["Ru", -7.94, 9.0, -8.79], ["Ru", -7.55, 8.76, -11.46], ["Ru", -6.58, -1.19, -2.93], ["Ru", -16.31, 1.17, 0.87], ["Ru", -9.47, 11.02, -7.47]]}, "notes_on_the_results": {"doubts": ["The perfect crystal should give zero, but gives 14 µΩ·cm in PBEsol and 14 µΩ·cm in LDA, as the fit can take low transitions between a crystal's own bands for scattering. But these cells' spectrum in PBEsol is flat on average up to 0.3 eV, and each method's value is within 10% of what its lowest 0.05 eV gives with no fit, so the fit probably doesn't err so here.", "These vacancies began as plain ones. In our other runs a lone one on some or all of those sites is only metastable, as it's lower once an atom of the other element has moved into it. We didn't calculate that form's resistivity.", "In the relaxation up to 9 of a cell's atoms on sites moved by over 0.6 Å, so many of its defects may have changed their form, and the name says only how they began.", "A cell changed its shape by 4%, which a film's surroundings might not allow.", "A relaxation stopped early, with forces of up to 0.27 eV/Å and pressures of up to 0.4 GPa."]}, "run_times": ["relaxations with the learned potential PET-MAD, and not DFT, 4 runs (180 to 192 atoms): 38 to 125 s each on 4 vCPUs (AMD EPYC, Intel Xeon).", "PBEsol relaxation, in VASP, 8 runs (180 to 192 atoms): 1,847 to 4,649 s each on 32 vCPUs (AMD EPYC, Intel Xeon).", "r²SCAN single point with optical matrix elements, in VASP, 6 runs (180 to 192 atoms): 1,687 to 2,968 s each on 32 vCPUs (AMD EPYC).", "PBEsol single point with optical matrix elements, in VASP, 6 runs (180 to 192 atoms): 907 to 1,903 s each on 32 vCPUs (AMD EPYC, Intel Xeon).", "LDA single point with optical matrix elements, in VASP, 6 runs (180 to 192 atoms): 1,113 to 2,497 s each on 32 vCPUs (AMD EPYC, Intel Xeon)."]}